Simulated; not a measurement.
{"formula": "Bi3V16O32", "space_group": "P1", "property": "relaxed structure and formation energy", "method": {"name": "r²SCAN+U (U = 1 eV on V)", "program": "our DFT code", "known_error": "On oxides and halides with a U in our tests, it missed measured formation enthalpies by 0.03 eV per atom and volumes by 1% on average. Its competing phases and elements may have used any of our builds. Put on one zero, their energies agreed within 0.13 meV per atom in nine of ten, but about one magnetic run in fifty ended in another state."}, "notes": ["A learned potential took the relaxation's first steps, and DFT finished it. No distortion of lower symmetry was looked for, except any that an order of spins or orbitals brings, so the crystal may be unstable against one.", "The values with spin–orbit coupling rest on a further run, with no atom moved and the spins started along c. All the others leave it out. In our tests on six compounds, our DFT code and VASP differed by 0.01 eV per atom on average in the coupling's effect on the formation energy.", "The hull is built from a list of measured and predicted phases of these elements, in the same method. Most of those were relaxed by a learned potential and then loosely by DFT, which in a few left the potential's cell as it was.", "The energies of the metals with a U, and of O₂, F₂ and Cl₂, each have a shift that is fitted to measured formation enthalpies.", "A label such as Bi1 counts that element's sites, in the structure's order.", "The formation energy is relative to rhombohedral Bi, V's fitted energy and O₂'s fitted energy.", "Our list of phases has no other structure of this formula, so none was compared.", "The relaxed crystal is itself among the listed phases, one from the Materials Project.", "Its band edges weren't searched for again with spin–orbit coupling, so its gap with that may be too wide. Its two gaps alone don't show whether spin–orbit coupling has inverted the bands.", "In our tests on oxides, the gap in r²SCAN with a U missed measured ones by 0.5 eV on average, and was about as often too wide as too narrow.", "With spin–orbit coupling a gap in r²SCAN+U is usually too narrow, unless the bands are inverted, so it needn't be nearer the real one than the gap without.", "r²SCAN+U can choose the wrong magnetic order, or give one to a crystal that really has none."], "caution": "Some of these results are doubtful; see the notes after them.", "values": {"formation_energy_eV_per_atom": -2.345, "energy_above_hull_meV_per_atom": 13, "band_gap_eV": 0.24, "density_g_per_cm3": 5.57, "volume_Å3_per_atom": 11.43, "magnetic_order": "ferromagnetic", "kind_of_order_is_decided_in_this_method": false, "net_moment_μB_per_formula_unit": 23.0, "formation_energy_with_spin_orbit_eV_per_atom": -2.326, "band_gap_with_spin_orbit_eV": 0.11, "dimensions_of_bonding": 3, "is_polar": true, "nearest_neighbours_Å": {"V–O": 1.76, "Bi–O": 2.22}, "neighbours": {"Bi1 and Bi3": "4 O at 2.22 to 2.65 Å and 1 Bi at 3.24 Å [BiO₄, all to one side, with angles of 85 to 170°]", "Bi2": "4 O (1 at 2.34, 2 at 2.40 and 1 at 2.47 Å) and 2 Bi at 3.24 Å [BiO₄ square]", "V1, V2, V3, V5, V10, V12, V13, V14 and V15": "6 O at 1.76 to 2.10 Å [VO₆ octahedron, uneven bonds, angles 79 to 102°]", "V4, V6, V7, V8, V9, V11 and V16": "6 O at 1.88 to 2.08 Å [VO₆ octahedron, uneven bonds, angles 79 to 103°]", "O1 and O31": "3 V at 1.98 to 2.01 Å and 1 Bi at 2.62 to 2.65 Å", "O2, O5, O6, O7, O8, O12, O13, O15, O18, O19, O21, O25, O26 and O32": "3 V at 1.77 to 2.03 Å", "O3 and O4": "3 V at 2.04 to 2.09 Å and 1 Bi at 2.24 to 2.34 Å", "O9, O10, O22, O23, O24 and O30": "3 V at 1.99 to 2.08 Å and 1 Bi at 2.32 to 2.47 Å", "O11": "3 V (1 at 2.01, 1 at 2.02 and 1 at 2.04 Å) and 1 Bi at 2.40 Å", "O14, O20 and O28": "3 V (1 at 1.76 and 2 at 1.98 to 2.02 Å)", "O16, O17 and O27": "3 V at 1.88 to 1.95 Å", "O29": "3 V (1 at 2.07, 1 at 2.08 and 1 at 2.10 Å) and 1 Bi at 2.22 Å"}, "shortest_distances_of_other_pairs_Å": {"V–V": 2.94, "Bi–V": 3.68}, "lowest_mixture_of_other_formulas": [{"formula": "V3O5", "space_group": "P-1", "share_of_atoms": 0.76, "formation_energy_eV_per_atom": -2.519, "structure_is_from": "the Materials Project"}, {"formula": "Bi6V3O16", "space_group": "Pnma", "share_of_atoms": 0.238, "formation_energy_eV_per_atom": -1.861, "structure_is_from": "the Materials Project"}, {"formula": "Bi", "share_of_atoms": 0.002}], "energy_above_that_mixture_meV_per_atom": 13}, "structure": {"cell": {"a": 7.086, "b": 8.34, "c": 10.25, "alpha": 99.89, "beta": 99.17, "gamma": 96.52}, "sites": [["Bi", "1a", 0.0066, 0.009, 0.0095], ["Bi", "1a", 0.0146, 0.7591, 0.7317], ["Bi", "1a", 0.0279, 0.4983, 0.4607], ["V", "1a", 0.2024, 0.4494, 0.9522], ["V", "1a", 0.2044, 0.2005, 0.7076], ["V", "1a", 0.1996, 0.9545, 0.4532], ["V", "1a", 0.2049, 0.7039, 0.2031], ["V", "1a", 0.4867, 0.8233, 0.9896], ["V", "1a", 0.4918, 0.5753, 0.7389], ["V", "1a", 0.4897, 0.322, 0.486], ["V", "1a", 0.4935, 0.0765, 0.2366], ["V", "1a", 0.5397, 0.1856, 0.9838], ["V", "1a", 0.5377, 0.4316, 0.2313], ["V", "1a", 0.5375, 0.9353, 0.7292], ["V", "1a", 0.5415, 0.687, 0.4772], ["V", "1a", 0.8239, 0.3085, 0.7603], ["V", "1a", 0.8295, 0.5524, 0.0118], ["V", "1a", 0.8254, 0.0611, 0.5151], ["V", "1a", 0.8241, 0.8055, 0.2651], ["O", "1a", 0.0564, 0.2331, 0.8582], ["O", "1a", 0.053, 0.4945, 0.1008], ["O", "1a", 0.0586, 0.9746, 0.6148], ["O", "1a", 0.0569, 0.7182, 0.3632], ["O", "1a", 0.3013, 0.4285, 0.7868], ["O", "1a", 0.305, 0.1756, 0.5387], ["O", "1a", 0.3134, 0.6798, 0.0315], ["O", "1a", 0.3024, 0.9314, 0.2905], ["O", "1a", 0.3574, 0.5258, 0.5433], ["O", "1a", 0.351, 0.0154, 0.0371], ["O", "1a", 0.3587, 0.7735, 0.7946], ["O", "1a", 0.3775, 0.2797, 0.2954], ["O", "1a", 0.3853, 0.3658, 0.0466], ["O", "1a", 0.3906, 0.1147, 0.7937], ["O", "1a", 0.3884, 0.8578, 0.5447], ["O", "1a", 0.3981, 0.6086, 0.297], ["O", "1a", 0.6321, 0.901, 0.1692], ["O", "1a", 0.6388, 0.3957, 0.6712], ["O", "1a", 0.64, 0.651, 0.924], ["O", "1a", 0.6392, 0.1424, 0.4239], ["O", "1a", 0.6566, 0.2386, 0.1695], ["O", "1a", 0.6698, 0.9827, 0.9242], ["O", "1a", 0.6701, 0.7361, 0.6724], ["O", "1a", 0.6736, 0.4922, 0.4254], ["O", "1a", 0.7193, 0.5753, 0.1798], ["O", "1a", 0.7202, 0.333, 0.9263], ["O", "1a", 0.7286, 0.082, 0.6827], ["O", "1a", 0.7139, 0.8292, 0.4351], ["O", "1a", 0.9703, 0.7892, 0.104], ["O", "1a", 0.9697, 0.5325, 0.8556], ["O", "1a", 0.9735, 0.2777, 0.6096], ["O", "1a", 0.9733, 0.0148, 0.3682]], "relaxed_in": "r²SCAN+U (U = 1 eV on V)", "before_relaxation": {"source": "a calculated one from the Materials Project", "space_group": "P1", "cell": {"a": 7.193, "b": 8.48, "c": 10.449, "alpha": 99.45, "beta": 99.23, "gamma": 96.46}, "sites": [["Bi", "1a", 0, 0, 0], ["Bi", "1a", 0.007, 0.7521, 0.7289], ["Bi", "1a", 0.0311, 0.4929, 0.4546], ["V", "1a", 0.2002, 0.4503, 0.9521], ["V", "1a", 0.2029, 0.2041, 0.7043], ["V", "1a", 0.2036, 0.9564, 0.4553], ["V", "1a", 0.2046, 0.7052, 0.2013], ["V", "1a", 0.49, 0.8232, 0.991], ["V", "1a", 0.4914, 0.5767, 0.7386], ["V", "1a", 0.4955, 0.3242, 0.4862], ["V", "1a", 0.4969, 0.0762, 0.2364], ["V", "1a", 0.5325, 0.185, 0.9809], ["V", "1a", 0.5357, 0.4344, 0.2332], ["V", "1a", 0.5362, 0.9351, 0.7299], ["V", "1a", 0.5366, 0.6842, 0.4803], ["V", "1a", 0.8247, 0.3064, 0.7598], ["V", "1a", 0.8265, 0.5505, 0.0123], ["V", "1a", 0.8285, 0.0544, 0.5124], ["V", "1a", 0.829, 0.8024, 0.2693], ["O", "1a", 0.0527, 0.2339, 0.8578], ["O", "1a", 0.053, 0.4929, 0.0995], ["O", "1a", 0.0586, 0.9777, 0.6141], ["O", "1a", 0.0629, 0.7182, 0.3639], ["O", "1a", 0.3024, 0.427, 0.7887], ["O", "1a", 0.3086, 0.1766, 0.542], ["O", "1a", 0.3103, 0.6793, 0.0288], ["O", "1a", 0.3125, 0.9353, 0.2897], ["O", "1a", 0.3504, 0.5214, 0.5405], ["O", "1a", 0.3542, 0.0156, 0.0436], ["O", "1a", 0.3614, 0.7718, 0.7962], ["O", "1a", 0.377, 0.2747, 0.2945], ["O", "1a", 0.382, 0.3658, 0.0467], ["O", "1a", 0.3867, 0.1139, 0.7963], ["O", "1a", 0.3898, 0.8637, 0.5462], ["O", "1a", 0.3996, 0.6064, 0.2933], ["O", "1a", 0.6295, 0.8983, 0.1697], ["O", "1a", 0.6415, 0.4005, 0.6725], ["O", "1a", 0.6413, 0.6534, 0.9281], ["O", "1a", 0.6448, 0.143, 0.4202], ["O", "1a", 0.6522, 0.2297, 0.1716], ["O", "1a", 0.6698, 0.9827, 0.9272], ["O", "1a", 0.6758, 0.7383, 0.6761], ["O", "1a", 0.6772, 0.4887, 0.4228], ["O", "1a", 0.7178, 0.5654, 0.175], ["O", "1a", 0.7196, 0.3331, 0.9251], ["O", "1a", 0.727, 0.0837, 0.6794], ["O", "1a", 0.7269, 0.8321, 0.433], ["O", "1a", 0.9677, 0.789, 0.1066], ["O", "1a", 0.9696, 0.533, 0.8543], ["O", "1a", 0.9751, 0.2785, 0.6085], ["O", "1a", 0.981, 0.0211, 0.3698]]}}, "notes_on_the_results": {"notes": ["Through its 4 O, each Bi shares corners with 12 V. Through its 6 O, each V shares edges with 4 V, and corners with 1 to 3 Bi and 4 V (V–O–V 126 to 134°).", "Without a learned potential's first steps, DFT ends in a similar structure, which isn't clearly lower.", "The magnetic order is undecided, since the lowest states are too close to rank with confidence.", "The gap depends on the order: in r²SCAN+U and on the same k-points, another state, with opposed spins and no net moment, has a gap that is 0.11 eV wider.", "Occupations of the d shells' natural orbitals, out of 1 for each spin, with U = 1 eV on V: V1, majority 0.97, 0.37, 0.32, 0.30, 0.27 and minority 0.29, 0.27, 0.16, 0.15, 0.09; V2, majority 0.97, 0.37, 0.32, 0.29, 0.26 and minority 0.30, 0.26, 0.16, 0.15, 0.09; V3, majority 0.98, 0.38, 0.30, 0.29, 0.24 and minority 0.30, 0.27, 0.17, 0.15, 0.09; V4, majority 0.95, 0.86, 0.31, 0.23, 0.18 and minority 0.24, 0.21, 0.12, 0.08, 0.07. Other sites are left out.", "The electrons with a U may settle in several states, and this is the lowest that a search found in this cell.", "Whether the band gap is direct is left open, since the calculated cell is nearly 4 copies of a smaller one, whose bands it folds together."]}, "run_times": {"relaxation_and_ground_state": ["The learned potential PET-OMat, first guess at the structure, which DFT may not use (51 atoms): 11 s on 4 vCPUs (Intel Xeon).", "Our DFT code, r²SCAN+U single point, 3 runs (51 atoms, spin-polarised): from 6 s (18 k-points) to 12 s (96 k-points) on one H100 GPU, summing to 30 s.", "Our DFT code, r²SCAN+U single point, 101 runs: from 30 s (51 atoms, 40 k-points, light settings) to 8.3 min (102 atoms, 24 k-points, spin-polarised, light settings) on 16 vCPUs, summing to 4.7 h.", "Our DFT code, r²SCAN+U single point (51 atoms, 18 k-points, spin-polarised): 4.0 min on 4 vCPUs (Intel Xeon 6975P-C).", "Our DFT code, r²SCAN+U single point (51 atoms, 40 k-points, spin-polarised, light settings): 3.2 min on 32 vCPUs (AMD EPYC).", "Our DFT code, r²SCAN+U search for the lowest filling of the orbitals, with its SCF unconverged (51 atoms, 6 k-points, spin-polarised, light settings): 8.9 min on 4 vCPUs (Intel Xeon 6975P-C).", "Our DFT code, r²SCAN+U relaxation, 13 runs (spin-polarised): from 3.3 min (51 atoms, 72 k-points, 2 steps) to 25 min (51 atoms, 72 k-points, 25 steps) on 16 vCPUs (AMD EPYC), summing to 3.0 h.", "Our DFT code, r²SCAN+U relaxation, 2 runs (51 atoms, spin-polarised): 10 s (72 k-points, 2 steps) and 46 s (40 k-points, 19 steps) on one H100 GPU.", "Our DFT code, r²SCAN+U search for the lowest filling of the orbitals (51 atoms, 6 k-points, spin-polarised, light settings): 7.1 min on 4 vCPUs (AMD EPYC 9R45).", "Our DFT code, r²SCAN+U search for the lowest filling of the orbitals, 2 runs (51 atoms, 6 k-points, spin-polarised, light settings): 53 to 58 s each on 16 vCPUs (AMD EPYC).", "Our DFT code, r²SCAN+U relaxation, 8 runs (spin-polarised): from 4.1 min (51 atoms, 80 k-points, 2 steps) to 25 min (102 atoms, 24 k-points, 11 steps) on 16 vCPUs (AMD EPYC), summing to 94 min.", "Our DFT code, r²SCAN+U relaxation (102 atoms, 24 k-points, spin-polarised, 9 steps): 16 min on 32 vCPUs (AMD EPYC).", "Our DFT code, r²SCAN+U single point, 5 runs (spin-polarised): from 22 s (51 atoms, 12 k-points, light settings) to 5.5 min (102 atoms, 40 k-points) on 16 vCPUs (AMD EPYC), summing to 7.4 min.", "Our DFT code, r²SCAN+U single point, 5 runs (spin-polarised): from 3.5 min (51 atoms, 40 k-points, light settings) to 26 min (51 atoms, 80 k-points) on 16 vCPUs (AMD EPYC), summing to 53 min.", "Our DFT code, r²SCAN+U single point with band energies, 4 runs (51 atoms, spin-polarised): from 91 s (24 k-points, bands at 22 k-points) to 6.9 min (96 k-points, bands at 156 k-points) on 16 vCPUs (AMD EPYC), summing to 17 min.", "Our DFT code, r²SCAN+U+SOC single point with band energies (51 atoms, 24 k-points, bands at 22 k-points): 5.5 min on 16 vCPUs (AMD EPYC).", "Together these used 181 vCPU-hours and 87 s of an H100."]}}